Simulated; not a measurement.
{"formula": "Cs4Na2BiSb", "space_group": "P-6m2", "property": "effective masses", "method": {"name": "r²SCAN+rVV10 without spin–orbit coupling or phonons, as the bare bands' conductivity masses, averaged over each edge's carriers at 300 K", "program": "The DFT code and BoltzTraP2 26.3.1"}, "notes": ["A carrier's mass is the harmonic mean over directions.", "The distance to the next band is the least at one k-point, among the states within 0.1 eV of the edge.", "Spin–orbit coupling splits a degenerate valence top, and can make the holes' density-of-states mass lighter.", "The remaining notes are on the crystal's structure and ground state.", "The ground state's two gaps alone don't show whether spin–orbit coupling has inverted the bands.", "Without spin–orbit coupling, the gap in r²SCAN+rVV10 of a compound of Pb, Bi or Po can be far wider than the real one, as it is in PbTe and Bi₂Te₃.", "With spin–orbit coupling a gap in r²SCAN+rVV10 is usually too narrow, unless the bands are inverted, so it needn't be nearer the real one than the gap without."], "caution": "Some of these results are doubtful; see the notes after them.", "values": {"electron_mass_mₑ": 0.18, "electron_masses_by_direction_mₑ": {"in the ab plane": 0.16, "along c": 0.24}, "electron_density_of_states_mass_mₑ": 0.17, "effective_density_of_conduction_states_at_300_K_per_cm3": 1.8e+18, "conduction_bottom_at": "Γ", "distance_to_the_next_conduction_band_eV": 1.41, "hole_mass_mₑ": 3.4, "hole_masses_by_direction_mₑ": {"in the ab plane": 3.2, "along c": 3.8}, "hole_density_of_states_mass_mₑ": 8.7, "effective_density_of_valence_states_at_300_K_per_cm3": 6.4e+20, "valence_top_at": "Γ", "distance_to_the_next_valence_band_eV": 0.0}, "structure": {"cell": {"a": 5.81, "c": 12.424}, "sites": [["Cs", "2g", 0, 0, 0.3378], ["Cs", "2h", "1/3", "2/3", 0.1665], ["Na", "1e", "2/3", "1/3", 0], ["Na", "1f", "2/3", "1/3", 0.5], ["Bi", "1a", 0, 0, 0], ["Sb", "1d", "1/3", "2/3", 0.5]], "relaxed_in": "r²SCAN+rVV10", "starting_structure": "a calculated one from the Open Quantum Materials Database"}, "ground_state": {"method": "r²SCAN+rVV10", "program": "dft", "energy_above_hull_meV_per_atom": 1, "magnetic_order": "none"}, "notes_on_the_results": {"notes": ["Spin–orbit coupling, which is left out, takes much of HSE06's gap, so the real masses may be far from these, and even several times lighter.", "Two bands meet at the valence top, to within 5 meV.", "Spin–orbit coupling may invert these bands, which would make these masses false."], "on_the_method": {"known_error": "We have no test on bands as narrow as its holes', whose masses depend strongly on the functional, and whose real carriers often hop as small polarons."}}, "run_times": {"this_property": ["r²SCAN+rVV10 single point with band energies, 3 runs (8 atoms, 81 k-points): from 14 s (bands at 23 k-points) to 32 s (bands at 1 k-point) on 4 vCPUs (Intel Xeon), summing to 71 s.", "r²SCAN+rVV10 single point with band energies, 4 runs (8 atoms, 81 k-points): from 11 s (bands at 50 k-points) to 32 s (bands at 320 k-points) on 16 vCPUs, summing to 90 s.", "BoltzTraP2, band interpolation and Boltzmann transport (8 atoms, 6 bands, 188 irreducible k-points): 14 s on 4 vCPUs (AMD EPYC).", "Together these used 30 vCPU-minutes."]}}